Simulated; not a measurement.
{"formula": "Co4N", "space_group": "Pm-3m", "property": "plasma frequency and Fermi velocity", "method": {"name": "r²SCAN", "program": "The DFT code and BoltzTraP2 26.3.1", "known_error": "In our tests on 28 metals, its plasma frequencies missed the measured ones by 13% in the median and were mostly too high, most of all in the magnets Fe and FeSn, at 1.7 and 2.6 times the measured."}, "notes": ["BoltzTraP2 interpolated the bands from 385 irreducible k-points. The sums over the Fermi surface are at 300 K, without spin–orbit coupling. The plasma frequency is Drude's, unscreened. All electrons are taken to have one mean free path λ, which isn't calculated. Correlations that make electrons heavier are left out.", "These are the figures of the magnetic order that is given, and can change much with that order.", "The remaining notes are on the crystal's structure and ground state.", "r²SCAN can give a metal moments that are too large, or that the real one lacks, and can choose the wrong order.", "r²SCAN puts the magnetic metals Cr, Fe and Co too low in energy beside many of their compounds, so this crystal's energy above the hull may be too high."], "values": {"plasma_frequency_eV": 3.64, "rms_fermi_velocity_1e5_m_per_s": 2.3, "resistivity_times_mean_free_path_1e-16_ohm_m2": 10.4, "spin_polarisation_of_current_percent": 1}, "structure": {"cell": {"a": 3.704}, "sites": [["Co", "1a", 0, 0, 0], ["Co", "3c", 0, 0.5, 0.5], ["N", "1b", 0.5, 0.5, 0.5]], "relaxed_in": "r²SCAN", "starting_structure": "a calculated one from the Materials Cloud three-dimensional crystals database, as copied in the data set Massive Atomic Diversity"}, "ground_state": {"method": "r²SCAN", "program": "dft", "energy_above_hull_meV_per_atom": 94, "magnetic_order": "ferromagnetic"}, "notes_on_the_results": {"notes": ["The mean plasma frequency is 2.59 eV for the majority spin and 2.56 eV for the minority spin, which add in squares. In these sums the two spins have 0.11 and 0.86 states per eV and atom, with root-mean-square velocities of 4.88 and 1.72 × 10⁵ m/s. With one relaxation time, the current's spin polarisation is 1%, in favour of the majority spin."]}, "run_times": {"this_property": ["r²SCAN single point with band energies, 4 runs (5 atoms, 13×13×13 k-mesh, spin-polarised): from 22 s (bands at 146 k-points) to 44 s (bands at 320 k-points) on 4 vCPUs, summing to 2.2 min.", "r²SCAN single point with band energies (5 atoms, 13×13×13 k-mesh, bands at 385 k-points, spin-polarised): 9 s on 16 vCPUs (AMD EPYC).", "BoltzTraP2, band interpolation and Boltzmann transport, 3 runs (5 atoms): from 13 s (9 bands, 385 irreducible k-points) to 15 s (9 bands, 146 irreducible k-points) on 4 vCPUs (Intel Xeon), summing to 43 s.", "Together these used 14 vCPU-minutes."]}}